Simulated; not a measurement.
{"formula": "WCrCo2", "space_group": "P4/mmm", "property": "relaxed structure and formation energy", "method": {"name": "r²SCAN", "program": "dft", "known_error": "On magnetic metals in our tests, it missed measured formation enthalpies by 0.08 eV per atom and volumes by 2% on average. Its competing phases and elements may have used any of our builds. Put on one zero, their energies agreed within 0.13 meV per atom in nine of ten, but about one magnetic run in fifty ended in another state."}, "notes": ["A learned potential took the relaxation's first steps, and DFT finished it. No distortion of lower symmetry was looked for, except any that an order of spins or orbitals brings, so the crystal may be unstable against one.", "The values with spin–orbit coupling rest on a further run, with no atom moved and the spins started along c. All the others leave it out.", "The hull is built from a list of measured and predicted phases of these elements, in the same method. Most of those were relaxed by a learned potential and then loosely by DFT, which in a few left the potential's cell as it was.", "In our tests the cohesive energies of 22 transition metals missed by 0.4 eV per atom on average, and a compound carries its elements' errors in proportion.", "The states at the Fermi level are averaged over about 0.1 eV.", "The formation energy is relative to bcc W, antiferromagnetic bcc Cr and ferromagnetic fcc Co (lower in r²SCAN than its usual form).", "Our list of phases has no other structure of this formula, so none was compared.", "r²SCAN puts the magnetic metals Cr, Fe and Co too low in energy beside many of their compounds, so one that has been made can seem unstable, most of all where that element is among its competing phases. In our tests, the formation energies of CoSb, Co₂P, Zr₂Co, HfCo₂, FeGe, FeSi and Cr₃Si lay about 0.1 to 0.2 eV per atom above measured ones, but those of Pt's alloys with Cr or Fe (CrPt₃, FePt, FePt₃ and Fe₃Pt) lay about as far below.", "r²SCAN can give a metal moments that are too large, or that the real one lacks, and can choose the wrong order."], "structure": {"cell": {"a": 3.625, "c": 3.602}, "sites": [["W", "1a", 0, 0, 0], ["Cr", "1c", 0.5, 0.5, 0], ["Co", "2e", 0, 0.5, 0.5]], "relaxed_in": "r²SCAN", "before_relaxation": {"source": "a calculated one from the Alexandria database", "space_group": "P4/mmm", "cell": {"a": 3.634, "c": 3.641}, "sites": [["W", "1a", 0, 0, 0], ["Cr", "1c", 0.5, 0.5, 0], ["Co", "2e", 0, 0.5, 0.5]]}}, "values": {"formation_energy_eV_per_atom": 0.225, "energy_above_hull_meV_per_atom": 225, "cohesive_energy_eV_per_atom": 5.0, "band_gap_eV": 0.0, "states_at_fermi_level_per_eV_per_atom": 0.52, "unenhanced_sommerfeld_coefficient_mJ_per_K2_per_mol_of_atoms": 1.22, "density_g_per_cm3": 12.41, "volume_Å3_per_atom": 11.83, "magnetic_order": "antiferromagnetic", "kind_of_order_is_decided_in_this_method": true, "net_moment_μB_per_formula_unit": 0.0, "formation_energy_with_spin_orbit_eV_per_atom": 0.231, "band_gap_with_spin_orbit_eV": 0.0, "states_at_fermi_level_with_spin_orbit_per_eV_per_atom": 0.53, "dimensions_of_bonding": 3, "is_polar": false, "nearest_neighbours_Å": {"Cr–Co": 2.56, "W–Co": 2.56}, "neighbours": {"W": "8 Co at 2.56 Å and 4 Cr at 2.56 Å [cuboctahedron]", "Cr": "8 Co at 2.56 Å and 4 W at 2.56 Å [cuboctahedron]", "Co": "4 W at 2.56 Å, 4 Cr at 2.56 Å and 4 Co at 2.56 Å [cuboctahedron]"}, "shortest_distances_of_other_pairs_Å": {"W–W": 3.6, "Cr–Cr": 3.6}, "lowest_mixture_of_other_formulas": [{"formula": "Co", "share_of_atoms": 0.5}, {"formula": "Cr", "share_of_atoms": 0.25}, {"formula": "W", "share_of_atoms": 0.25}], "energy_above_that_mixture_meV_per_atom": 225}, "run_times": {"relaxation_and_ground_state": ["The learned potential PET-OMat, first guess at the structure, which DFT may not use (4 atoms): 8 s on 4 vCPUs (AMD EPYC).", "r²SCAN single point, 14 runs: from 10 s (4 atoms, 200 k-points, spin-polarised) to 63 s (8 atoms, 448 k-points, spin-polarised, light settings) on 4 vCPUs (Intel Xeon), summing to 5.9 min.", "r²SCAN relaxation (4 atoms, 768 k-points, spin-polarised, 5 steps): 23 s on 4 vCPUs (Intel Xeon).", "r²SCAN relaxation, 3 runs (spin-polarised): from 8 s (8 atoms, 384 k-points, 5 steps) to 17 s (4 atoms, 4,212 k-points, 5 steps) on 16 vCPUs, summing to 40 s.", "r²SCAN single point (4 atoms, 864 k-points, spin-polarised, light settings): 44 s on 4 vCPUs (Intel Xeon).", "r²SCAN single point with band energies (8 atoms, 10×10×10 k-mesh, bands at 215 k-points, spin-polarised): 13 s on 16 vCPUs (AMD EPYC).", "r²SCAN single point with density of states (8 atoms, 6×6×6 k-mesh, 12×12×12 k-mesh for the density of states, spin-polarised): 9 s on 16 vCPUs (AMD EPYC).", "r²SCAN+SOC single point with density of states (8 atoms, 6×6×6 k-mesh, 12×12×12 k-mesh for the density of states): 45 s on 16 vCPUs (Intel Xeon).", "Together these used 57 vCPU-minutes."]}}